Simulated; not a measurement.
{"material": "amorphous Mg₀.₈Nb₀.₂O₁.₁₁N₀.₁₂ on monolayer MoTe₂", "family": "amorphous insulators on monolayer channels", "design": {"channel": "MoTe2", "host": "Mg", "guest": "Nb", "share": 0.2, "nitrogen": 0.1}, "what": "one periodic stack of amorphous Mg₀.₈Nb₀.₂O₁.₁₁N₀.₁₂ and monolayer MoTe₂, with two interfaces", "formula": "Mg60Mo12Nb15H8N9O88Te24", "method": "A stack is periodic, with one perfect trigonal prismatic sheet of 12 formula units between the two faces of a film of the insulator. The film was melted and quenched alone by the learned potential PET-MAD, with every mass set to 25 u, and four hydrogens on each face, which extra anions balance (two H₂O in an oxide). Restraints kept it within 21 Å, the anions apart, and each hydrogen on an anion near its face. That potential, with D3's dispersion, laid the sheet on the film and set the stack's height. Then r²SCAN+rVV10 relaxed its atoms for up to about eight steps at Γ, and r²SCAN at one other k-point lined up the sheet and the film's middle by the potentials at their atoms. The insulator's edges are medians over 6 cells of the glass alone, which PET-MAD quenched and r²SCAN relaxed. They are from PBE0 with 1/ε∞ of exact exchange, in one snapshot of PET-MAD's zero-point and 300 K vibrations. The sheet is cut from the 2H crystal, as r²SCAN+rVV10 relaxes that. Its edges are the free sheet's in HSE06, each moved as spin–orbit coupling moves r²SCAN's. The code is our DFT code, but for the crystal, the spin–orbit shifts and the glass's ε∞, which are VASP's.", "check_against_measurements": {"summary": "This method failed its check, against 20 barriers for holes by photoemission on MoS₂ and WS₂ of one or more layers. A change of insulator was 1.31 eV off (root mean square), where 0.5 was allowed and predicting no change gives 1.28. The values were 1.0 eV off, and the worst, one each of TiO₂ and ZnO, 2.5 eV. Three changes of channel on silica were 0.95 eV off, against 0.57. Six conduction edges by internal photoemission were from 0.4 eV too low to 1.4 eV too high. These figures are from before hydrogen was tethered to the anions in the melt. The channel's gap, which the barrier for electrons subtracts, is unchecked, as are the density, the permittivity and the bonds.", "properties": {}}, "caveats": ["The barriers rest on the dipoles of the film's faces, which the potential and the assumed amount of hydrogen set, and the standard errors leave that out. The potential feels no long-range field, and nothing keeps a film unpolarised. So a stack's barriers are for the film's middle, between faces whose own can differ by 2 eV. An insulator that is grown on a sheet may meet it quite differently, and its screening of the sheet's gap isn't included.", "A stack has a gap if r²SCAN gives it over 0.3 eV at its one k-point. The others are averaged in, and the mean is unsound if they are the majority.", "By our own rule, a cell is partly crystallised if its cations' strongest Bragg peak is over half a perfect crystal's. Glassy ones have 0.15 to 0.4 of it, and some lie between.", "The hybrid's gaps of these glasses can miss those of real films by about 2 eV either way. Silica's is 9.9 eV against a measured 8.9 (Afanas'ev and Stesmans, 2000).", "The quick quench leaves defects in some films, such as molecules of water, or silicon with under four anions."], "this_stack": {"electron_barrier_ev": 2.113, "hole_barrier_ev": 1.924, "r2scan_gap_at_one_k_point_ev": 1.451}, "mean_of_all_stacks": {"electron_barrier_ev": 2.104, "hole_barrier_ev": 1.933, "percent_with_a_gap": 100.0}, "partly_crystallised": false, "strongest_bragg_peak_of_the_cations": 0.185, "closest_pair_across_without_hydrogen": {"atoms": "Te–Mg", "angstrom": 2.91}, "hydrogens_on_no_anion": 0, "oxygens_with_two_or_more_hydrogens": 0, "quench_ps": 15.3, "structure_from_learned_potential": {"lattice_angstrom": [[12.271, 0.0, 0.0], [-6.135, 10.627, 0.0], [0.0, 0.0, 25.42]], "sites_fractional": [["Mo", 0.1634, 0.6738, 0.0743], ["Te", 0.8295, 0.3376, 0.0023], ["Te", 0.8281, 0.3371, 0.1433], ["Mo", 0.3295, 0.0045, 0.0729], ["Te", 0.9976, 0.6734, 0.003], ["Te", 0.9961, 0.6711, 0.1449], ["Mo", 0.1629, 0.1729, 0.0737], ["Te", 0.8315, 0.8395, 0.0032], ["Te", 0.8292, 0.8387, 0.1447], ["Mo", 0.333, 0.5067, 0.0737], ["Te", 0.9958, 0.1712, 0.0027], ["Te", 0.9969, 0.1721, 0.1446], ["Mo", 0.4969, 0.8377, 0.0734], ["Te", 0.1636, 0.5057, 0.0061], ["Te", 0.1632, 0.504, 0.1445], ["Mo", 0.4977, 0.3382, 0.0719], ["Te", 0.1613, 0.0053, 0.0043], ["Te", 0.1641, 0.0061, 0.1441], ["Mo", 0.6633, 0.6731, 0.0728], ["Te", 0.3301, 0.3386, 0.0026], ["Te", 0.3324, 0.3391, 0.1425], ["Mo", 0.8307, 0.0057, 0.074], ["Te", 0.4968, 0.6713, 0.0018], ["Te", 0.4982, 0.6726, 0.1443], ["Mo", 0.6624, 0.1707, 0.0726], ["Te", 0.3305, 0.8381, 0.0023], ["Te", 0.3313, 0.8398, 0.1441], ["Mo", 0.8308, 0.5054, 0.073], ["Te", 0.4958, 0.1703, 0.0013], ["Te", 0.4952, 0.17, 0.1424], ["Mo", 0.996, 0.8378, 0.0746], ["Te", 0.6647, 0.5057, 0.0017], ["Te", 0.664, 0.5074, 0.1423], ["Mo", 0.9947, 0.3365, 0.0738], ["Te", 0.6636, 0.003, 0.0027], ["Te", 0.6634, 0.0052, 0.144], ["Mg", 0.5368, 0.5774, 0.6203], ["O", 0.9527, 0.3859, 0.51], ["O", 0.6899, 0.0763, 0.6879], ["Mg", 0.2235, 0.4349, 0.3844], ["Mg", 0.7314, 0.5537, 0.8234], ["Mg", 0.5179, 0.0805, 0.5165], ["O", 0.5927, 0.9866, 0.3972], ["Mg", 0.524, 0.3696, 0.5143], ["Mg", 0.6674, 0.1795, 0.3888], ["O", 0.5566, 0.6273, 0.6977], ["Mg", 0.962, 0.1822, 0.4127], ["Nb", 0.0736, 0.4643, 0.718], ["Mg", 0.5438, 0.1014, 0.6871], ["Nb", 0.5687, 0.964, 0.8465], ["Mg", 0.1184, 0.484, 0.2958], ["O", 0.8713, 0.0819, 0.2702], ["N", 0.3511, 0.9524, 0.4675], ["Mg", 0.4267, 0.2487, 0.6091], ["O", 0.4121, 0.9269, 0.5687], ["O", 0.422, 0.3631, 0.7304], ["O", 0.8314, 0.0095, 0.3769], ["O", 0.6571, 0.807, 0.4341], ["O", 0.4795, 0.8075, 0.731], ["Mg", 0.2949, 0.3537, 0.6786], ["O", 0.382, 0.5746, 0.4192], ["N", 0.7464, 0.6684, 0.6292], ["N", 0.3916, 0.7355, 0.5045], ["Mg", 0.0326, 0.831, 0.5974], ["O", 0.8809, 0.6108, 0.2932], ["O", 0.1977, 0.4642, 0.5438], ["N", 0.6378, 0.1207, 0.882], ["O", 0.9616, 0.9181, 0.4339], ["O", 0.7057, 0.7316, 0.7843], ["O", 0.7521, 0.2336, 0.5695], ["Mg", 0.0897, 0.1307, 0.6039], ["Mg", 0.3341, 0.5449, 0.4919], ["Nb", 0.8838, 0.2175, 0.3068], ["O", 0.5556, 0.4325, 0.5983], ["Nb", 0.0844, 0.7361, 0.8468], ["N", 0.2833, 0.0826, 0.7678], ["Mg", 0.9397, 0.9674, 0.6917], ["O", 0.71, 0.5402, 0.738], ["O", 0.0761, 0.5502, 0.3618], ["Nb", 0.14, 0.1114, 0.772], ["Mg", 0.4721, 0.4797, 0.4161], ["Mg", 0.8096, 0.4377, 0.2772], ["O", 0.4458, 0.7708, 0.6254], ["O", 0.0273, 0.4653, 0.6149], ["O", 0.4385, 0.1877, 0.5387], ["O", 0.9312, 0.6388, 0.5918], ["Nb", 0.5147, 0.8282, 0.5542], ["O", 0.983, 0.342, 0.8928], ["O", 0.934, 0.3744, 0.2738], ["O", 0.788, 0.4327, 0.8145], ["O", 0.2474, 0.1123, 0.4358], ["O", 0.6421, 0.3406, 0.2486], ["O", 0.5457, 0.5028, 0.8426], ["Mg", 0.9071, 0.4238, 0.3817], ["O", 0.4264, 0.1696, 0.6737], ["O", 0.8813, 0.105, 0.4846], ["O", 0.7537, 0.8601, 0.6799], ["Mg", 0.2536, 0.0058, 0.6891], ["O", 0.4832, 0.1356, 0.3631], ["Mg", 0.4245, 0.9662, 0.3935], ["O", 0.3803, 0.4083, 0.5011], ["O", 0.0616, 0.281, 0.3314], ["Mg", 0.336, 0.0527, 0.8458], ["Mg", 0.5759, 0.7807, 0.7832], ["Mg", 0.5254, 0.5256, 0.7658], ["Nb", 0.8012, 0.8209, 0.4034], ["Mg", 0.2406, 0.4363, 0.7954], ["O", 0.3207, 0.3343, 0.3784], ["O", 0.5327, 0.8201, 0.2926], ["Mg", 0.5888, 0.2217, 0.3039], ["O", 0.7982, 0.8105, 0.3283], ["Nb", 0.4474, 0.2308, 0.7495], ["Mg", 0.7149, 0.9955, 0.4471], ["O", 0.3788, 0.9469, 0.6919], ["Mg", 0.1508, 0.4851, 0.8934], ["O", 0.1246, 0.16, 0.5255], ["Mg", 0.6641, 0.9667, 0.3315], ["O", 0.9403, 0.0921, 0.7434], ["Mg", 0.3544, 0.7043, 0.3123], ["O", 0.1873, 0.3995, 0.7165], ["Mg", 0.0367, 0.743, 0.7261], ["Mg", 0.6038, 0.8899, 0.6734], ["O", 0.1261, 0.0816, 0.6956], ["O", 0.6131, 0.2419, 0.741], ["O", 0.6165, 0.983, 0.5125], ["O", 0.3296, 0.2972, 0.2747], ["O", 0.8255, 0.2436, 0.7979], ["O", 0.2898, 0.4652, 0.8737], ["O", 0.0885, 0.4672, 0.7907], ["Mg", 0.4086, 0.2237, 0.399], ["Nb", 0.8058, 0.125, 0.749], ["O", 0.8495, 0.4811, 0.441], ["O", 0.9562, 0.2077, 0.5939], ["O", 0.3569, 0.5025, 0.6312], ["Mg", 0.3529, 0.85, 0.7548], ["Mg", 0.0489, 0.684, 0.3193], ["O", 0.291, 0.5215, 0.3122], ["O", 0.3519, 0.7855, 0.3773], ["Mg", 0.7823, 0.0927, 0.5503], ["N", 0.6858, 0.9863, 0.7927], ["Mg", 0.9715, 0.009, 0.4996], ["Mg", 0.9305, 0.4125, 0.8348], ["Nb", 0.7878, 0.3542, 0.4991], ["Nb", 0.7361, 0.6949, 0.7067], ["Mg", 0.3895, 0.6336, 0.7053], ["Mg", 0.2346, 0.2592, 0.4598], ["Mg", 0.6595, 0.253, 0.8208], ["O", 0.1184, 0.68, 0.4789], ["Nb", 0.771, 0.8289, 0.5934], ["Nb", 0.8895, 0.308, 0.6242], ["O", 0.3037, 0.1682, 0.8913], ["O", 0.5259, 0.7911, 0.861], ["Mg", 0.9257, 0.9873, 0.3131], ["Mg", 0.6925, 0.4648, 0.3973], ["O", 0.5803, 0.5257, 0.3463], ["Mg", 0.1213, 0.9643, 0.3927], ["O", 0.541, 0.3724, 0.4374], ["O", 0.4083, 0.5862, 0.7812], ["Mg", 0.0635, 0.6372, 0.6386], ["O", 0.2233, 0.2684, 0.8038], ["Mg", 0.0445, 0.2864, 0.5154], ["Nb", 0.7549, 0.5139, 0.6012], ["Mg", 0.0899, 0.548, 0.5346], ["O", 0.7076, 0.9435, 0.5963], ["Mg", 0.7477, 0.6359, 0.3176], ["O", 0.7976, 0.6632, 0.4085], ["Nb", 0.2644, 0.831, 0.5173], ["O", 0.0862, 0.7851, 0.3844], ["Mg", 0.8841, 0.8346, 0.8039], ["O", 0.4293, 0.9649, 0.8159], ["Mg", 0.1853, 0.7027, 0.4061], ["Mg", 0.382, 0.3359, 0.858], ["Mg", 0.4686, 0.7609, 0.425], ["O", 0.1289, 0.8246, 0.6602], ["O", 0.488, 0.2481, 0.8228], ["O", 0.7328, 0.3627, 0.3484], ["O", 0.9159, 0.7071, 0.8359], ["O", 0.1972, 0.6943, 0.5828], ["O", 0.9178, 0.8076, 0.7277], ["O", 0.9787, 0.563, 0.7119], ["Mg", 0.1899, 0.2179, 0.3245], ["O", 0.8593, 0.2468, 0.3835], ["Mg", 0.7854, 0.4229, 0.7299], ["O", 0.186, 0.6746, 0.2745], ["O", 0.2668, 0.2488, 0.6172], ["O", 0.0339, 0.9909, 0.8177], ["O", 0.9615, 0.9469, 0.6149], ["O", 0.0742, 0.5913, 0.8757], ["O", 0.2157, 0.619, 0.6831], ["O", 0.1647, 0.7742, 0.7805], ["O", 0.0933, 0.0414, 0.3321], ["O", 0.6986, 0.139, 0.3067], ["Mg", 0.2639, 0.5842, 0.6087], ["O", 0.1185, 0.3186, 0.4423], ["N", 0.7231, 0.4462, 0.5323], ["Mg", 0.2748, 0.0693, 0.5061], ["O", 0.7729, 0.4029, 0.646], ["O", 0.8454, 0.8462, 0.5293], ["N", 0.9139, 0.3066, 0.6977], ["Mg", 0.4124, 0.4552, 0.3131], ["O", 0.1644, 0.9067, 0.5426], ["O", 0.5915, 0.716, 0.566], ["Mg", 0.2929, 0.3804, 0.5691], ["Mg", 0.4562, 0.6032, 0.8592], ["Mg", 0.3169, 0.8291, 0.6353], ["O", 0.6631, 0.2094, 0.4661], ["Mg", 0.9592, 0.6736, 0.4395], ["N", 0.1932, 0.8829, 0.8834], ["H", 0.324, 0.2823, 0.2376], ["H", 0.601, 0.3395, 0.2166], ["H", 0.5612, 0.8036, 0.2599], ["H", 0.1977, 0.7031, 0.2385], ["H", 0.2174, 0.132, 0.9018], ["H", 0.9637, 0.2571, 0.8869], ["H", 0.7039, 0.1688, 0.9099], ["H", 0.1888, 0.904, 0.9216]]}, "structure_after_r2scan": {"lattice_angstrom": [[12.271, 0.0, 0.0], [-6.135, 10.627, 0.0], [0.0, 0.0, 25.42]], "sites_fractional": [["Mo", 0.1512, 0.6909, 0.0718], ["Te", 0.8175, 0.3415, 0.9984], ["Te", 0.818, 0.3395, 0.1448], ["Mo", 0.3316, 0.007, 0.0703], ["Te", 0.9838, 0.6752, 0.9983], ["Te", 0.9849, 0.6746, 0.1463], ["Mo", 0.1512, 0.1904, 0.0712], ["Te", 0.818, 0.8416, 0.9987], ["Te", 0.818, 0.8414, 0.1467], ["Mo", 0.3344, 0.5092, 0.0724], ["Te", 0.983, 0.1732, 0.998], ["Te", 0.9867, 0.1764, 0.1458], ["Mo", 0.4693, 0.825, 0.0725], ["Te", 0.1525, 0.5092, 0.0096], ["Te", 0.1509, 0.508, 0.137], ["Mo", 0.4702, 0.3259, 0.0709], ["Te", 0.1484, 0.0073, 0.0078], ["Te", 0.1519, 0.009, 0.1364], ["Mo", 0.6515, 0.6902, 0.0724], ["Te", 0.3193, 0.3436, 0.9978], ["Te", 0.3185, 0.3411, 0.144], ["Mo", 0.8336, 0.0078, 0.073], ["Te", 0.4853, 0.6743, 0.9984], ["Te", 0.4849, 0.6746, 0.1464], ["Mo", 0.6506, 0.188, 0.072], ["Te", 0.3187, 0.8399, 0.997], ["Te", 0.3181, 0.8431, 0.1449], ["Mo", 0.8334, 0.5082, 0.0723], ["Te", 0.4857, 0.1744, 0.997], ["Te", 0.4818, 0.1715, 0.1441], ["Mo", 0.9686, 0.8257, 0.0728], ["Te", 0.6528, 0.509, 0.0068], ["Te", 0.6507, 0.5079, 0.136], ["Mo", 0.9697, 0.3257, 0.0715], ["Te", 0.6511, 0.0053, 0.008], ["Te", 0.6513, 0.0074, 0.1376], ["Mg", 0.5388, 0.5764, 0.6217], ["O", 0.9559, 0.3855, 0.5087], ["O", 0.6928, 0.0764, 0.6884], ["Mg", 0.2253, 0.4317, 0.3832], ["Mg", 0.733, 0.5565, 0.8238], ["Mg", 0.5168, 0.0789, 0.515], ["O", 0.5961, 0.9852, 0.3966], ["Mg", 0.5274, 0.3689, 0.514], ["Mg", 0.6702, 0.1772, 0.3879], ["O", 0.5577, 0.6284, 0.6988], ["Mg", 0.9644, 0.1784, 0.4117], ["Nb", 0.0782, 0.4648, 0.7193], ["Mg", 0.5479, 0.1032, 0.6874], ["Nb", 0.5742, 0.9645, 0.8487], ["Mg", 0.1199, 0.4806, 0.2947], ["O", 0.8725, 0.078, 0.2696], ["N", 0.353, 0.9498, 0.4669], ["Mg", 0.4293, 0.2491, 0.6093], ["O", 0.4145, 0.9264, 0.5686], ["O", 0.4237, 0.3635, 0.7315], ["O", 0.8353, 0.0055, 0.3772], ["O", 0.6594, 0.8043, 0.4337], ["O", 0.4803, 0.806, 0.7314], ["Mg", 0.2957, 0.3522, 0.6792], ["O", 0.3834, 0.5725, 0.4179], ["N", 0.7487, 0.6679, 0.63], ["N", 0.3965, 0.7341, 0.5042], ["Mg", 0.035, 0.8303, 0.5984], ["O", 0.8831, 0.6068, 0.292], ["O", 0.2011, 0.4637, 0.5432], ["N", 0.645, 0.1237, 0.8826], ["O", 0.9645, 0.9128, 0.434], ["O", 0.7069, 0.7315, 0.7853], ["O", 0.7566, 0.2332, 0.5688], ["Mg", 0.0902, 0.1307, 0.6022], ["Mg", 0.3373, 0.5443, 0.4911], ["Nb", 0.8862, 0.2148, 0.3055], ["O", 0.5586, 0.4324, 0.5994], ["Nb", 0.0852, 0.7423, 0.8473], ["N", 0.2887, 0.083, 0.7697], ["Mg", 0.9438, 0.9676, 0.6925], ["O", 0.7086, 0.5395, 0.7385], ["O", 0.0783, 0.5453, 0.3612], ["Nb", 0.146, 0.1131, 0.7746], ["Mg", 0.4752, 0.4784, 0.415], ["Mg", 0.8123, 0.4337, 0.2769], ["O", 0.4469, 0.7703, 0.6253], ["O", 0.029, 0.4659, 0.6129], ["O", 0.4384, 0.1867, 0.5386], ["O", 0.9332, 0.6377, 0.593], ["Nb", 0.5169, 0.8288, 0.5541], ["O", 0.9791, 0.3484, 0.8953], ["O", 0.9368, 0.371, 0.2716], ["O", 0.7896, 0.4355, 0.8146], ["O", 0.2511, 0.1111, 0.4347], ["O", 0.6475, 0.3317, 0.2432], ["O", 0.5473, 0.5028, 0.8441], ["Mg", 0.9097, 0.4202, 0.3825], ["O", 0.429, 0.1714, 0.6747], ["O", 0.8844, 0.1027, 0.4841], ["O", 0.7561, 0.8608, 0.6809], ["Mg", 0.2559, 0.0059, 0.6903], ["O", 0.4856, 0.1328, 0.3617], ["Mg", 0.4271, 0.964, 0.3931], ["O", 0.3831, 0.4077, 0.5006], ["O", 0.063, 0.275, 0.3303], ["Mg", 0.3415, 0.0504, 0.8476], ["Mg", 0.5768, 0.7807, 0.7841], ["Mg", 0.5276, 0.527, 0.7669], ["Nb", 0.8042, 0.8201, 0.4026], ["Mg", 0.2436, 0.4383, 0.7994], ["O", 0.3232, 0.3327, 0.3775], ["O", 0.5359, 0.8129, 0.2941], ["Mg", 0.5914, 0.2184, 0.3023], ["O", 0.8011, 0.809, 0.3274], ["Nb", 0.4504, 0.2317, 0.75], ["Mg", 0.7166, 0.9929, 0.4473], ["O", 0.3832, 0.9486, 0.6927], ["Mg", 0.1478, 0.4919, 0.8954], ["O", 0.1309, 0.1524, 0.5238], ["Mg", 0.6665, 0.9635, 0.3309], ["O", 0.9408, 0.0885, 0.7458], ["Mg", 0.3564, 0.6997, 0.3123], ["O", 0.1966, 0.4054, 0.7191], ["Mg", 0.0394, 0.7428, 0.7263], ["Mg", 0.6053, 0.8895, 0.674], ["O", 0.1301, 0.0822, 0.6986], ["O", 0.6158, 0.2417, 0.7413], ["O", 0.6198, 0.9834, 0.5125], ["O", 0.3382, 0.2898, 0.2752], ["O", 0.8294, 0.2474, 0.7966], ["O", 0.288, 0.4756, 0.8771], ["O", 0.0906, 0.4686, 0.7922], ["Mg", 0.4121, 0.2214, 0.3983], ["Nb", 0.8091, 0.1255, 0.7491], ["O", 0.8514, 0.4796, 0.4406], ["O", 0.9626, 0.2081, 0.5914], ["O", 0.3585, 0.5015, 0.6317], ["Mg", 0.3571, 0.8523, 0.7559], ["Mg", 0.0513, 0.6806, 0.3184], ["O", 0.2924, 0.5161, 0.3104], ["O", 0.3534, 0.7828, 0.3767], ["Mg", 0.7859, 0.0915, 0.5502], ["N", 0.6866, 0.9882, 0.7933], ["Mg", 0.9734, 0.0053, 0.4991], ["Mg", 0.9324, 0.4168, 0.8346], ["Nb", 0.7895, 0.352, 0.4995], ["Nb", 0.7376, 0.6962, 0.7071], ["Mg", 0.389, 0.6305, 0.7071], ["Mg", 0.2389, 0.2592, 0.4584], ["Mg", 0.6652, 0.254, 0.8204], ["O", 0.1223, 0.6794, 0.4788], ["Nb", 0.772, 0.8272, 0.5939], ["Nb", 0.8953, 0.3084, 0.6234], ["O", 0.3163, 0.1696, 0.8952], ["O", 0.5324, 0.7934, 0.8636], ["Mg", 0.9289, 0.9844, 0.3122], ["Mg", 0.6948, 0.461, 0.397], ["O", 0.5826, 0.5202, 0.3442], ["Mg", 0.1249, 0.9615, 0.3924], ["O", 0.543, 0.3703, 0.4368], ["O", 0.4119, 0.5882, 0.7836], ["Mg", 0.0666, 0.636, 0.639], ["O", 0.2307, 0.2707, 0.8075], ["Mg", 0.0469, 0.2867, 0.5144], ["Nb", 0.7568, 0.5122, 0.6022], ["Mg", 0.0925, 0.5475, 0.5346], ["O", 0.7101, 0.9438, 0.5971], ["Mg", 0.7528, 0.635, 0.3186], ["O", 0.7989, 0.6604, 0.4058], ["Nb", 0.2657, 0.8325, 0.5173], ["O", 0.0876, 0.7808, 0.3836], ["Mg", 0.8858, 0.8374, 0.8041], ["O", 0.4317, 0.9614, 0.8184], ["Mg", 0.1868, 0.6986, 0.4059], ["Mg", 0.3943, 0.3313, 0.8572], ["Mg", 0.4706, 0.7594, 0.4246], ["O", 0.133, 0.8246, 0.6608], ["O", 0.4945, 0.2507, 0.8234], ["O", 0.7353, 0.3591, 0.3477], ["O", 0.9173, 0.71, 0.8378], ["O", 0.2008, 0.695, 0.5827], ["O", 0.9203, 0.8073, 0.7286], ["O", 0.9809, 0.5616, 0.7128], ["Mg", 0.1936, 0.2138, 0.324], ["O", 0.862, 0.2433, 0.3822], ["Mg", 0.786, 0.4264, 0.7307], ["O", 0.1886, 0.6712, 0.274], ["O", 0.2676, 0.2479, 0.6171], ["O", 0.0394, 0.991, 0.8197], ["O", 0.9642, 0.9472, 0.6155], ["O", 0.0737, 0.5979, 0.8768], ["O", 0.2169, 0.6183, 0.6831], ["O", 0.1666, 0.777, 0.7815], ["O", 0.0962, 0.0372, 0.3313], ["O", 0.7009, 0.136, 0.3058], ["Mg", 0.2696, 0.5867, 0.6085], ["O", 0.1203, 0.3154, 0.4413], ["N", 0.726, 0.4448, 0.5329], ["Mg", 0.2681, 0.0732, 0.5084], ["O", 0.7761, 0.4012, 0.6467], ["O", 0.8459, 0.8446, 0.5298], ["N", 0.9242, 0.3045, 0.6966], ["Mg", 0.4147, 0.451, 0.3119], ["O", 0.1657, 0.9061, 0.543], ["O", 0.5929, 0.7152, 0.5672], ["Mg", 0.2979, 0.3824, 0.5694], ["Mg", 0.4574, 0.6038, 0.8611], ["Mg", 0.3194, 0.8295, 0.636], ["O", 0.6645, 0.2095, 0.465], ["Mg", 0.9599, 0.6724, 0.4391], ["N", 0.1915, 0.8879, 0.8863], ["H", 0.3314, 0.2699, 0.2385], ["H", 0.602, 0.37, 0.2291], ["H", 0.5678, 0.7901, 0.264], ["H", 0.2013, 0.7005, 0.2381], ["H", 0.2307, 0.1339, 0.907], ["H", 0.9529, 0.2614, 0.8898], ["H", 0.6887, 0.1745, 0.9151], ["H", 0.1556, 0.9233, 0.9131]]}, "definitions": "The barrier for holes is the channel's valence edge less the insulator's, and that for electrons is the insulator's conduction edge less the channel's. By our own rule, the glass's valence edge passes over one filled level for every 20 anions, which in oxides usually puts it 0.2 to 0.7 eV under the highest, and with nitrogen can put it further. Its conduction edge passes over up to as many empty levels that are spread over fewer than ten atoms.", "run_times": ["r²SCAN and HSE06 on the channel in our DFT code, 2 runs (3 to 12 atoms): 17 to 235 s each on 16 vCPUs (AMD EPYC, Intel Xeon).", "melt, quench and vibrations of the glass with PET-MAD, 6 runs (123 atoms): 2,647 to 3,826 s each on 4 vCPUs (AMD EPYC).", "r²SCAN relaxation of the glass in our DFT code, 6 runs (123 atoms): 185 to 620 s each on 16 vCPUs (AMD EPYC).", "levels of the glass in our DFT code, once with HSE06 and twice with dielectric-dependent PBE0, 6 runs (123 atoms): 442 to 707 s each on 16 vCPUs (AMD EPYC, Intel Xeon).", "melt and quench of the film with PET-MAD, 16 runs (180 atoms): 2,513 to 4,135 s each on 4 vCPUs (AMD EPYC).", "relaxation of the sheet on the film with PET-MAD and D3, 16 runs (216 atoms): 531 to 1,102 s each on 4 vCPUs (AMD EPYC).", "r²SCAN+rVV10 relaxation of the stack in our DFT code, 16 runs (216 atoms): 117 to 343 s each on 16 vCPUs (AMD EPYC, Intel Xeon)."]}